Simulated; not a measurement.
{"formula": "RbLiGeBr4", "space_group": "P2_1/m", "property": "relaxed structure and formation energy", "method": {"name": "r²SCAN+rVV10", "program": "dft"}, "notes": ["The hull is built from a list of measured and predicted phases of these elements, in the same method. Most of those were relaxed by a learned potential and then loosely by DFT, which in a few left the potential's cell as it was.", "A label such as Br1 counts that element's sites, in the structure's order.", "The formation energy is relative to bcc Rb, bcc Li, diamond Ge and solid Br₂.", "Our list of phases has no other structure of this formula, so none was compared.", "The gap of a halide in r²SCAN+rVV10 is typically 25 to 35% too narrow, by our tests."], "values": {"formation_energy_eV_per_atom": -1.295, "energy_above_hull_meV_per_atom": 50, "cohesive_energy_eV_per_atom": 3.07, "band_gap_eV": 2.99, "gap_is_direct": true, "least_direct_gap_eV": 2.99, "density_g_per_cm3": 3.76, "volume_Å3_per_atom": 30.59, "magnetic_order": "none", "dimensions_of_bonding": 3, "is_polar": false, "nearest_neighbours_Å": {"Li–Br": 2.41, "Ge–Br": 2.5, "Rb–Br": 3.45}, "neighbours": {"Rb": "11 Br at 3.45 to 3.98 Å", "Li": "4 Br (1 at 2.41, 1 at 2.55 and 2 at 2.56 Å) [LiBr₄, with angles of 95, 103, 104 and 139°]", "Ge": "3 Br (2 at 2.50 and 1 at 2.56 Å) [GeBr₃ trigonal pyramid]", "Br1": "1 Li at 2.55 Å, 1 Ge at 2.56 Å and 1 Rb at 3.50 Å", "Br2": "1 Li at 2.41 Å and 4 Rb (1 at 3.45, 1 at 3.46 and 2 at 3.67 Å)", "Br3": "1 Ge at 2.50 Å, 1 Li at 2.56 Å and 3 Rb (1 at 3.87, 1 at 3.92 and 1 at 3.98 Å)"}, "shortest_distances_of_other_pairs_Å": {"Li–Ge": 3.81}, "lowest_mixture_of_other_formulas": [{"formula": "RbGeBr3", "space_group": "P2_12_12_1", "share_of_atoms": 0.714, "formation_energy_eV_per_atom": -1.19, "structure_is_by_analogy": true}, {"formula": "LiBr", "space_group": "Fm-3m", "share_of_atoms": 0.286, "formation_energy_eV_per_atom": -1.736, "structure_is_from": "the Materials Project"}], "energy_above_that_mixture_meV_per_atom": 50}, "structure": {"cell": {"a": 5.942, "b": 7.341, "c": 9.991, "beta": 100.7}, "sites": [["Rb", "2e", 0.2285, 0.25, 0.4186], ["Li", "2e", 0.068, 0.25, 0.805], ["Ge", "2e", 0.6573, 0.25, 0.0558], ["Br", "2e", 0.0895, 0.25, 0.0621], ["Br", "2e", 0.7834, 0.25, 0.5986], ["Br", "4f", 0.3423, 0.5075, 0.7688]], "relaxed_in": "r²SCAN+rVV10", "before_relaxation": {"source": "a calculated one from the Alexandria database", "space_group": "P2_1/m", "cell": {"a": 5.917, "b": 7.708, "c": 10.646, "beta": 102.87}, "sites": [["Rb", "2e", 0.2186, 0.25, 0.4073], ["Li", "2e", 0.0655, 0.25, 0.799], ["Ge", "2e", 0.6238, 0.25, 0.0486], ["Br", "2e", 0.0559, 0.25, 0.0411], ["Br", "2e", 0.791, 0.25, 0.5894], ["Br", "4f", 0.3493, 0.5093, 0.7837]]}}, "notes_on_the_results": {"notes": ["DFT reaches this structure both by itself and after a learned potential has taken the relaxation's first steps. No distortion of lower symmetry was looked for, except any that an order of spins or orbitals brings, so the crystal may be unstable against one.", "Through its 4 Br, Li shares corners with 3 Ge. Through its 3 Br, Ge shares corners with 3 Li. That count leaves out Rb.", "The RbGeBr₃ in the mixture lies 4 meV per atom below a measured form, which is in space group Pna2_1 (COD 1541040).", "No moments survive from a start with parallel spins.", "The band gap is direct, at the zone-boundary point k = (0.5, 0, −0.5). Here k is in the reciprocal axes of the conventional cell."], "on_the_method": {"known_error": "On compounds with a large volume per atom in our tests, it missed measured formation enthalpies by 0.06 eV per atom and volumes by 1.7% on average. Its competing phases and elements may have used any of our builds. Put on one zero, their energies agreed within 0.13 meV per atom in nine of ten, but about one magnetic run in fifty ended in another state."}}, "run_times": {"relaxation_and_ground_state": ["The learned potential PET-MAD, first guess at the structure, which DFT may not use (14 atoms): 20 s on 4 vCPUs (Intel Xeon).", "r²SCAN+rVV10 single point, 2 runs (14 atoms, 24 k-points, spin-polarised): 16 s each on 4 vCPUs (Intel Xeon).", "r²SCAN+rVV10 single point (14 atoms, 90 k-points): 9 s on 16 vCPUs (Intel Xeon).", "r²SCAN+rVV10 relaxation, 3 runs (14 atoms): from 5 s (16 k-points, 2 steps) to 19 s (24 k-points, 8 steps) on 16 vCPUs (Intel Xeon), summing to 32 s.", "r²SCAN+rVV10 single point with band energies, 2 runs (14 atoms, 24 k-points): 8 s (bands at 16 k-points) and 9 s (bands at 81 k-points) on 16 vCPUs (Intel Xeon).", "r²SCAN+rVV10 single point with band energies (14 atoms, 24 k-points, bands at 11 k-points): 11 s on 4 vCPUs (Intel Xeon).", "Together these used 20 vCPU-minutes."]}}